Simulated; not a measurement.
{"formula": "Li3GaF6", "space_group": "Pna2_1", "property": "band gap", "method": {"name": "HSE06, without phonons or spin–orbit coupling, but for the values that name the coupling", "program": "dft"}, "values": {"band_gap_eV": 9.31, "gap_type": "direct", "valence_top_at": "Γ", "conduction_bottom_at": "Γ", "least_direct_gap_eV": 9.31, "band_gap_with_spin_orbit_eV": 9.31}, "structure": {"cell": {"a": 9.508, "b": 8.342, "c": 4.947}, "sites": [["Li", "4a", 0.1031, 0.0501, 0], ["Li", "4a", 0.1249, 0.6405, 0.4899], ["Li", "4a", 0.1478, 0.4495, 0.9952], ["Ga", "4a", 0.1288, 0.2593, 0.4968], ["F", "4a", 0.0108, 0.4159, 0.6705], ["F", "4a", 0.0231, 0.2556, 0.1734], ["F", "4a", 0.0237, 0.0937, 0.6518], ["F", "4a", 0.2285, 0.4381, 0.3517], ["F", "4a", 0.2399, 0.2664, 0.8118], ["F", "4a", 0.2491, 0.112, 0.3167]], "relaxed_in": "r²SCAN", "starting_structure": "a calculated one from the Materials Cloud three-dimensional crystals database, as copied in the data set Massive Atomic Diversity"}, "ground_state": {"method": "r²SCAN", "program": "dft", "energy_above_hull_meV_per_atom": 0, "band_gap_eV": 7.8, "magnetic_order": "none"}, "notes_on_the_results": {"notes": ["Spin–orbit coupling doesn't change the gap in r²SCAN on this structure, and so is taken not to change HSE06's."], "on_the_method": {"known_error": "In our tests on 19 halides to which it gave over 6 eV, HSE06 was 2 eV narrower than the measured gap on average."}}, "run_times": {"this_property": ["HSE06 single point with band energies (40 atoms, 16 k-points, bands at 4 k-points): 68 s on 16 vCPUs (AMD EPYC).", "r²SCAN+SOC single point with band energies (40 atoms, 24 k-points, with a search for the band edges over many further k-points): 2.3 min on 16 vCPUs (AMD EPYC).", "Together these used 55 vCPU-minutes.", "Of these, the runs added for a study of the band edges with spin–orbit coupling (methods run: r²SCAN+SOC) used 37 vCPU-minutes.", "A calculation may also rest on runs that weren't added for it."]}}